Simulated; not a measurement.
{"formula": "MnS3O9", "space_group": "Cc", "property": "altermagnetism and spin splitting", "method": {"name": "r²SCAN+U (U = 1.7 eV on Mn)", "program": "dft", "known_error": "Its classing of a given order agreed with a second analysis for all 137 antiferromagnets in our tests, and r²SCAN overstated the largest splitting by 40% in the one metal that we set against photoemission (Yang et al., arXiv:2405.12575)."}, "notes": ["The remaining notes are on the crystal's structure and ground state.", "In our tests on oxides of divalent Mn or Ni, the gap in r²SCAN with a U was mostly too narrow, by up to 1.8 eV.", "r²SCAN+U can choose the wrong magnetic order, or give one to a crystal that really has none."], "caution": "The crystal's structure or ground state is in some doubt; see the notes after the results.", "structure": {"cell": {"a": 15.583, "b": 7.318, "c": 9.073, "beta": 132.54}, "sites": [["Mn", "4a", 0, 0.2572, 0], ["S", "4a", 0.145, 0.4371, 0.8723], ["S", "4a", 0.2619, -0.0082, 0.8761], ["S", "4a", 0.3827, 0.436, 0.6676], ["O", "4a", 0.0468, 0.4455, 0.2202], ["O", "4a", 0.1232, 0.3341, 0.9813], ["O", "4a", 0.1415, 0.0675, 0.244], ["O", "4a", 0.2423, 0.4129, 0.5359], ["O", "4a", 0.1918, 0.3337, 0.806], ["O", "4a", 0.319, 0.0377, 0.3026], ["O", "4a", 0.4339, 0.3117, 0.8287], ["O", "4a", 0.4083, 0.3704, 0.2207], ["O", "4a", 0.3917, 0.3868, 0.5226]], "relaxed_in": "r²SCAN+U (U = 1.7 eV on Mn)", "starting_structure": "a calculated one from the Alexandria database"}, "values": {"is_altermagnet": true, "largest_spin_moment_within_a_sphere_μB": 4.23, "wave_type": "d", "mean_splitting_in_the_top_1_eV_of_filled_states_eV": 0.02, "mean_splitting_in_the_bottom_1_eV_of_empty_states_eV": 0.015, "largest_splitting_in_those_filled_states_eV": 0.105, "is_clearly_below_other_sorts_of_order": true, "best_other_order_less_best_altermagnet_meV_per_magnetic_atom": 0.6}, "ground_state": {"method": "r²SCAN+U", "program": "dft", "energy_above_hull_meV_per_atom": 35, "magnetic_order": "antiferromagnetic"}, "notes_on_the_results": {"notes": ["In the calculated order, spins are opposed in all of the Mn–Mn pairs at 5.76 Å and in all at 5.79 Å. The real crystal's pattern can be another.", "It is an altermagnet, of d-wave type. No translation or inversion takes one spin's atoms to the other's, but a glide reflection does. So the two spins' bands are split, with a sign that changes across two surfaces through Γ. Of the orders that were searched, the best that isn't an altermagnet lies 0.6 meV per Mn higher. That compares the best order of each sort on the structure and k-points of the search's rougher runs, and so leaves out what each gains by relaxing. An order that alternates from cell to cell is no altermagnet. For each of the 5 distinct ways to double the cell, the one that is most like this order was also run, with no atom moved from this order's own relaxed structure. The lowest of those, which alternates across the (1 1 −1) planes, lies 0.6 meV per Mn higher. The energy that is given for the best other order counts the lowest of the doubled cells too.", "The splittings leave out spin–orbit coupling, and are between each band and the same band of the other spin at its k-point. A mean splitting is over a mesh of 251 k-points that is skewed to keep off the planes where symmetry allows no splitting. The largest splitting found in the top 1 eV of the filled states is 0.10 eV, between −1.01 and −0.90 eV from the valence top, at the zone-boundary point k = (0.5, 0.5, 0). Bands are paired in order of energy, which understates a splitting where they cross. Here k is in the reciprocal axes of the conventional cell.", "The remaining notes are on the crystal's structure and ground state.", "The crystal's relaxation moved far from the starting structure.", "Started from a learned potential's guess instead, DFT relaxes the crystal into another form, with space group Cc and 14.01 Å³ per atom, which is 11 meV per atom lower, and which the energy above the hull doesn't count."]}, "run_times": {"this_property": ["r²SCAN+U single point with band energies (26 atoms, 100 k-points, bands at 125 k-points, spin-polarised): 92 s on 16 vCPUs (AMD EPYC).", "r²SCAN+U single point, 6 runs (spin-polarised): from 27 s (26 atoms, 4×4×4 k-mesh) to 53 s (52 atoms, 32 k-points) on 16 vCPUs (AMD EPYC), summing to 3.9 min.", "Together these used 87 vCPU-minutes."]}}